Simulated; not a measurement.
{"formula": "Ca4IrO6", "space_group": "R-3c", "property": "barrier to an atom's migration", "of": {"atom": "Ca", "mechanism": "vacancy", "path": "the easiest"}, "method": {"name": "r²SCAN in a supercell, on paths from nudged elastic bands in the learned potential PET-OMat", "program": "The DFT code, with UPET 0.3.1 and ASE 3.30 for the paths"}, "notes": ["The barrier is the least energy, above the lowest form of one isolated vacancy, at which the hops that were found join into an endless path. The energy to make the vacancy, its binding to other defects, and zero-point motion are left out.", "The supercell has 66 atoms and repeats every 9.3 Å, with the crystal's lattice held. The vacancy is neutral, since the crystal comes out as a metal. If the real one has a gap, its vacancy may be charged, and have another barrier.", "The potential's own figures and the size corrections come from structures that the learned potential PET-OMat relaxed and DFT didn't. The potential was trained on PBE.", "Each energy has its own size correction, for the strain between the defect and its periodic copies, which the potential finds in a cell of 198 atoms.", "An element's sites are numbered in the order in which the structure lists them.", "The search follows a limited number of forms and hops, and can miss a lower path.", "Fixed settings of the search for hops, unless a run says otherwise: BFGS relaxes the defect's forms to 0.015 eV/Å or for 150 steps, whichever comes first. Each hop is first relaxed halfway along, in up to 5 of the roomiest ways past the atoms in between. Only hops that may bear on a barrier, and a few more, get a band, by one of those ways. Another way gets one only if its middle lies below that band's top, so a lower way can be missed. A band starts with 5 to 9 images between its ends, and has springs of 1 eV/Å² and the improved tangent. FIRE moves it to 0.3 eV/Å or for 25 steps, and then, with its top image climbing and looser limits for the others, to 0.04 eV/Å or for 80 steps. A band that passes a resting place is split there. A top image that hasn't settled is then moved on its own, by BFGS. A hop is given up if its ends relax to other places, if over 0.12 eV/Å is left on its top image, or if an atom jumps over 2.2 Å between images. In a larger cell BFGS relaxes each form and saddle to 0.01 eV/Å or for 110 steps, with a saddle kept from moving along its band. Any band still running 120 minutes into the search is stopped, and so is any relaxation at 180 minutes.", "Fixed settings of DFT's correction of a hop: it takes up to 10 quasi-Newton steps, which start from the potential's force constants and move no atom over 0.2 Å. They end once the next is predicted to change the energy by under 0.02 eV, or 0.06 after the last that is allowed, and that change is added. A saddle whose first forces reach 0.15 eV/Å (rms) is also tested by a step off it, if any step is left.", "The values leave out spin–orbit coupling.", "The remaining notes are on the crystal's structure and ground state.", "The ground state's two gaps alone don't show whether spin–orbit coupling has inverted the bands.", "Without a U, r²SCAN can turn an insulating oxide or halide with moments into a metal.", "The magnetic orders were compared without spin–orbit coupling, which is strong on Ir, and can change which is lowest.", "r²SCAN can give a metal moments that are too large, or that the real one lacks, and can choose the wrong order."], "caution": "Some of these results are doubtful; see the notes after them.", "structure": {"cell": {"a": 9.328, "c": 11.144}, "sites": [["Ca", "6a", 0, 0, 0.25], ["Ca", "18e", 0.3615, 0, 0.25], ["Ir", "6b", 0, 0, 0], ["O", "36f", 0.0321, 0.1918, 0.3959]], "relaxed_in": "r²SCAN", "starting_structure": "a measured one from the Crystallography Open Database"}, "values": {"barrier_eV": 1.47, "path_crosses_the_crystal": "in all three directions", "hops_calculated_in_DFT": [{"between": "Ca1 and Ca2", "length_Å": 3.52, "saddle_above_the_lowest_form_eV": 1.47}], "neighbours_of_the_moving_atom": {"at_the_limiting_saddle": "4 O at 2.19 to 2.36 Å and 2 Ir at 2.82 to 3.04 Å", "nearest_other_atom_there": "O at 2.87 Å", "nearest_O_there_had_they_not_moved": "1.94 to 2.40 Å", "nearest_O_when_it_is_on_its_lattice_site": "8 at 2.39 to 2.73 Å"}, "size_correction_in_the_barrier_eV": 0.0, "by_the_learned_potential_alone": {"barrier_eV": 1.57, "energies_along_the_limiting_hop_without_size_correction_eV": [0.0, 0.31, 0.87, 1.26, 1.35, 1.44, 1.58, 1.29, 1.07], "limiting_hop_bows_by_Å": 0.5}}, "ground_state": {"method": "r²SCAN", "program": "dft", "energy_above_hull_meV_per_atom": 30, "magnetic_order": "ferromagnetic", "kind_of_order_is_decided_in_this_method": false}, "notes_on_the_results": {"notes": ["As the potential relaxes it, without DFT, the vacancy is lowest at Ca1. It is 1.06 eV higher at Ca2.", "The supercell's net moment is 8.0 μB with the vacancy at rest, and 8.0 at the saddle. Each was started from one pattern of spins, and other states of the spins or orbitals, which weren't searched, could shift the barrier.", "On the potential's vacancy and saddle, r²SCAN found forces of 0.10 eV/Å (rms). Relaxing them in r²SCAN moved atoms by up to 0.03 Å. That took 1 step for the vacancy and 1 step for the saddle.", "Of 6 candidate hops, the potential has a finished band for 2. Those with no finished band include one from Ca1 to Ca2, of 3.37 Å along a, whose roughly relaxed middle lies at 2.26 eV.", "To the potential this lattice is squeezed, with a mean pressure of 3.4 GPa, which can shift its own values. PET-OMat takes no spins as input, and learned mostly from parallel ones.", "In the supercell the potential has 1.58 eV for the saddle that limits its own easiest path, and on the same structures, with no atom moved, a second potential, MACE-MPA-0, has 1.56 eV.", "The remaining notes are on the crystal's structure and ground state.", "The magnetic order is undecided, since the lowest states are too close to rank with confidence.", "A distortion to a lower symmetry strains the crystal by up to 1.0% and shifts atoms by up to 0.03 Å, which is averaged out in the structure that is given."]}, "run_times": {"this_property": ["The learned potential PET-OMat, relaxations and nudged elastic bands for a vacancy's hops, then single points of the smaller cell in MACE-MPA-0 (65 atoms, at least 2 paths, minima and saddles relaxed again with 197 atoms): 10 min on 16 vCPUs (Intel Xeon).", "The learned potential PET-OMat, finite-difference Hessian to precondition DFT's steps, 2 runs (65 atoms): 29 to 42 s each on 4 vCPUs.", "r²SCAN single point, 4 runs (65 atoms, 100 k-points, spin-polarised): 8.6 to 13 min each on 16 vCPUs (AMD EPYC), summing to 42 min.", "Together these used 14 vCPU-hours."]}}